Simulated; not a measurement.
{"formula": "Ti2TaNb", "space_group": "P4/mmm", "property": "electric field gradients and quadrupole couplings", "method": {"name": "r²SCAN", "program": "dft", "known_error": "In our tests on 74 crystals, none a known magnet or with a U, 83 quadrupole couplings lay typically 10% from the measured ones, but small ones can be far off, and in four salts with nearly degenerate d orbitals Fe's Mössbauer splittings were mostly 1.6 to 3 times too large."}, "notes": ["The gradients are for atoms at rest. Vzz is the tensor's principal value of largest size. A coupling is the size of eQVzz/h, for the isotope's tabulated quadrupole moment Q (Stone, IAEA, INDC(NDS)-0833, 2021).", "Spin–orbit coupling is left out, which can move the gradients at and beside Ta. In our tests it moved some heavy elements' by next to nothing, and Bi's in Bi₂Se₃ by over half.", "The gradients are those of the magnetic state, whose order, uneven filling of the orbitals or slight distortion can give a site a gradient or an asymmetry that the structure's symmetry forbids. Where it makes a site's atoms differ, the largest is given. An NQR line leaves out the hyperfine field of that order, which would split it.", "The remaining notes are on the crystal's structure and ground state.", "r²SCAN can give a metal moments that are too large, or that the real one lacks, and can choose the wrong order."], "caution": "Some of these results are doubtful; see the notes after them.", "values": {"sites": {"Ti": {"Vzz_1e21_V_per_m2": 0.11, "asymmetry": 0.0, "isotope": "49Ti", "quadrupole_coupling_size_MHz": 0.631, "highest_NQR_line_MHz": 0.135}, "Ta": {"Vzz_1e21_V_per_m2": 3.08, "asymmetry": 0.0, "isotope": "181Ta", "quadrupole_coupling_size_MHz": 236, "highest_NQR_line_MHz": 50.6}, "Nb": {"Vzz_1e21_V_per_m2": -1.53, "asymmetry": 0.0, "Vzz_axis": "along c", "isotope": "93Nb", "quadrupole_coupling_size_MHz": 11.9, "highest_NQR_line_MHz": 1.98}}}, "structure": {"cell": {"a": 3.274, "c": 6.605}, "sites": [["Ti", "2g", 0, 0, 0.2513], ["Ta", "1c", 0.5, 0.5, 0], ["Nb", "1d", 0.5, 0.5, 0.5]], "relaxed_in": "r²SCAN", "starting_structure": "a calculated one from the Alexandria database"}, "ground_state": {"method": "r²SCAN", "program": "dft", "energy_above_hull_meV_per_atom": 98, "magnetic_order": "antiferromagnetic"}, "notes_on_the_results": {"notes": ["By Löwdin's projections, Nb's d orbitals hold 4.54 electrons, and dxy + dx²−y² − (dxz + dyz)/2 − dz² is +0.02, with z along the axis of Vzz. These counts move charge from anions to cations, so they compare only between sites with like neighbours, and to about 0.03 electron. A positive imbalance makes Vzz more positive, but uneven p orbitals, which aren't counted, often outweigh it.", "At Ti and Ta, a coarser mesh of k-points may change the gradient by up to a quarter, or by 0.04 × 10²¹ V/m² where it is small.", "The remaining notes are on the crystal's structure and ground state.", "Another structure of this formula, one from OQMD in space group F-43m, lies 54 meV per atom below the crystal."]}, "run_times": {"this_property": ["r²SCAN single point with electric field gradients, 2 runs (8 atoms, spin-polarised): 17 s (2,704 k-points) and 32 s (1,372 k-points) on 16 vCPUs.", "r²SCAN single point (8 atoms, 640 k-points, spin-polarised): 45 s on 4 vCPUs (Intel Xeon).", "Together these used 16 vCPU-minutes."]}}